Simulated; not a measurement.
{"formula": "LiEu2RuO6", "space_group": "P2_1/c", "property": "orbital make-up of the electronic states", "method": {"name": "r²SCAN, with Löwdin's projections of the states", "program": "our DFT code", "known_error": "In our tests on 61 crystals, our DFT code and VASP agreed within 0.05 eV on a centre and 1 point on a share nine times in ten, but another choice of orbitals often changes a share by 10 to 60% of itself, and typically moves a centre by 0.1 eV, or by 0.3 for an early metal's d and 0.7 for a metal's p."}, "notes": ["Our DFT code projects the states on free atoms' orbitals, made orthogonal by Löwdin's method, and our own script averages over energy, so counts and shares are approximate.", "A shell's centre is the mean energy of the middle 80% of its filled states, over all its element's atoms, and its marks are the means around their 10% and 90% points. Its count includes its share of the bonds, so a formally empty shell has one too.", "What a shell has below the lowest energy that is counted, as in the 2s bands of N, O and F, is left out, so its count can be short.", "Energies are from the valence-band top, and states are counted down to −12 eV. A shell may have gaps between its marks, so its centre is a mean and needn't be a level. Weight in a distant band can pull a mark far out, and the centre too.", "The shares of the highest filled and the lowest empty state are means over any states that are degenerate with them. Those within 0.3 eV can differ, since a flatter band nearby can outweigh that state.", "The rest of the states lies in shells that aren't named, such as most elements' outer s, or in no orbital, as between the atoms. Most metals' empty p shells aren't projected on, so their neighbours' counts and shares take in part of that weight.", "The d shell of Eu is wide enough to take in part of the neighbours' states, so its weight in the filled states can be too high.", "These states are calculated without spin–orbit coupling, which would split Eu 4f.", "The remaining notes are on the crystal's structure and ground state.", "r²SCAN puts Eu's filled 4f levels too high, which narrows the gap of a compound of divalent Eu or closes it, and its volume can be 5% too small. It also binds trivalent Eu too weakly, by about 0.6 eV for each Eu atom beyond its usual error, in our test against measurement.", "Beside the open 4f shell of trivalent Ce, Eu or Yb, the gap in r²SCAN usually opens at the 4f levels, and was 4 to 8 times too narrow in our tests on five oxides.", "r²SCAN can choose the wrong magnetic order, or give one to a crystal that really has none."], "caution": "The crystal's structure or ground state is in some doubt; see the notes after the results.", "values": {"filled_shells": {"Eu 5d": {"electrons_per_atom": 1.1, "centre_eV": -3.37, "lower_mark_eV": -5.5, "upper_mark_eV": -1.2}, "Eu 4f": {"electrons_per_atom": 6.2, "centre_eV": -1.2, "lower_mark_eV": -2.1, "upper_mark_eV": -0.6}, "Ru 4d": {"electrons_per_atom": 5.5, "centre_eV": -4.29, "lower_mark_eV": -5.8, "upper_mark_eV": -0.3}, "O 2p": {"electrons_per_atom": 4.8, "centre_eV": -2.75, "lower_mark_eV": -5.2, "upper_mark_eV": -0.9}}, "shares_within_0.3_eV_of_the_valence_band_top_percent": {"O 2p": 50, "Ru 4d": 33, "Eu 4f": 13, "Eu 5d": 3, "the rest": 3}, "shares_within_0.3_eV_of_the_conduction_band_bottom_percent": {"Eu 4f": 79, "O 2p": 15, "Ru 4d": 3, "Eu 5d": 1, "the rest": 2}, "shares_of_the_highest_filled_state_percent": {"O 2p": 51, "Ru 4d": 33, "Eu 4f": 13, "Eu 5d": 2, "the rest": 2}, "shares_of_the_lowest_empty_state_percent": {"Eu 4f": 90, "O 2p": 8, "Eu 5d": 1, "the rest": 1}}, "structure": {"cell": {"a": 5.391, "b": 5.669, "c": 9.288, "beta": 125.05}, "sites": [["Li", "2a", 0, 0, 0], ["Eu", "4e", 0.2422, 0.0642, 0.7493], ["Ru", "2d", 0.5, 0, 0.5], ["O", "4e", 0.154, 0.1764, 0.4552], ["O", "4e", 0.2775, 0.7053, 0.4529], ["O", "4e", 0.346, 0.0295, 0.2535]], "relaxed_in": "r²SCAN", "starting_structure": "a calculated one from the Alexandria database"}, "ground_state": {"method": "r²SCAN", "program": "our DFT code", "energy_above_hull_meV_per_atom": 0, "magnetic_order": "antiferromagnetic"}, "notes_on_the_results": {"notes": ["The remaining notes are on the crystal's structure and ground state.", "Its Eu has a moment of about 6 μB, which marks it as trivalent, or nearly so. The real trivalent ion has no moment in its ground state, since its orbital moment, which is left out here, cancels its spin. r²SCAN also puts its one empty majority-spin 4f level at or just above the Fermi level, which closes any real gap or makes it far too narrow.", "Against the structure on which the magnetic orders were first compared, the lowest one's relaxation shifts atoms by up to 0.08 Å.", "The ground state leaves out spin–orbit coupling, which is strong on Ru, and can change or remove the moments, and with them the order and any gap."]}, "run_times": {"this_property": ["Our DFT code, r²SCAN single point with density of states (40 atoms, 80 k-points, 490-point k-mesh for the density of states, spin-polarised): 6.7 min on 16 vCPUs (Intel Xeon)."]}}